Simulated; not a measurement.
{"formula": "Ni2CuAl3", "space_group": "P4/mmm", "property": "surface energy and work function", "of": {"face": "(1 1 0)", "termination": "Ni2CuAl3, with Ni2CuAl3 at 2.05 Å beneath it as cut"}, "method": {"name": "r²SCAN on a slab", "program": "dft", "known_error": "In our r²SCAN tests, work functions were 0.2 eV too low on average and up to 0.7 (37 faces of 16 crystals), and five elements' mean surface energies within 21% of measurement; compounds' are untested."}, "notes": ["The slab has no spin, so any moment that Ni would take up at the face is left out.", "The surface stress is rough: in our test on one face of a metal, it went from 0.8 to 1.9 N/m with the mesh and the thickness.", "The slab is bare and stoichiometric. A learned potential (PET-OMat) chose its cut and starting positions, from which r²SCAN relaxed it. A reconstruction may have been missed, and no other thickness was tried."], "structure": {"cell": {"a": 2.896, "c": 8.65}, "sites": [["Ni", "2g", 0, 0, 0.3361], ["Cu", "1a", 0, 0, 0], ["Al", "1d", 0.5, 0.5, 0.5], ["Al", "2h", 0.5, 0.5, 0.1766]], "relaxed_in": "r²SCAN", "starting_structure": "a calculated one from the Alexandria database", "slab": {"atoms": 30, "thickness_A": 10.2, "surface_cell": {"a": 4.1, "b": 8.65, "gamma": 90.0}}}, "values": {"surface_energy_J_per_m2": 1.55, "work_function_eV": 4.79, "tensile_surface_stress_averaged_over_directions_N_per_m": 3.4, "outer_atoms_move_out_from_slab_middle_A": {"Ni": -0.12, "Cu": 0.01, "Al": 0.07}}, "ground_state": {"method": "r²SCAN", "program": "dft", "energy_above_hull_meV_per_atom": 13, "magnetic_order": "none"}, "notes_on_the_results": {"notes": ["The cut breaks 22.6 Ni–Al (2.47 to 2.49 Å), 16.9 Al–Al (2.90 Å), 11.3 Cu–Al (2.55 Å), 11.3 Ni–Ni (2.90 Å) and 5.6 Cu–Cu (2.90 Å) bonds per nm², for the two new faces together."]}, "run_times": {"this_property": ["The learned potential PET-OMat, first guess at the structure, which DFT may not use (6 atoms): 8 s on 4 vCPUs (AMD EPYC).", "The learned potential PET-OMat, screening and relaxations of candidate slabs, 3 runs (at most 112 atoms): from 24 s (1 face) to 3.5 min (14 faces) on 16 vCPUs (AMD EPYC), summing to 4.9 min.", "r²SCAN relaxation in a fixed cell, 6 runs (cell with vacuum): from 11 s (12 atoms, 169 k-points, 4 steps) to 3.1 min (60 atoms, 39 k-points, 5 steps) on 16 vCPUs, summing to 5.5 min.", "r²SCAN single point, 8 runs: from 12 s (12 atoms, 1,520 k-points) to 2.0 min (60 atoms, 70 k-points, cell with vacuum) on 16 vCPUs (AMD EPYC), summing to 5.9 min.", "r²SCAN single point, 4 runs: from 13 s (6 atoms, 2,888 k-points) to 31 s (6 atoms, 3,136 k-points) on 4 vCPUs (AMD EPYC), summing to 89 s.", "Together these used 4.4 vCPU-hours.", "These runs were for 6 cuts of its faces together."]}}